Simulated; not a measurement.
{"formula": "Ag2ZnSiO4", "space_group": "Pc", "property": "quasiparticle band gap", "method": {"name": "G₀W₀ from r²SCAN with the DFT code's correction for the incomplete basis and the self-energy's off-diagonal terms, without phonons or spin–orbit coupling, but for the values that name the coupling", "program": "The DFT code, with the basis correction and the off-diagonal terms from", "known_error": "In our tests on 29 compounds of Ag, G₀W₀ from r²SCAN with the basis correction and the self-energy's diagonal alone missed 16 measured band gaps by 0.2 eV on average (by 7% in the median) and by 0.4 at worst, and was too wide in 4 and too narrow in 12. It lay from 0.27 eV below to 0.70 eV above the 13 measured optical gaps, which excitons can lower, and differed from them by 9% in the median. Spin–orbit coupling was included in those tests. This record also has the off-diagonal terms, which usually narrow the gaps of Zn's oxides. With them, we have no test against measurement on like compounds."}, "notes": ["For the gap with spin–orbit coupling, each band edge is moved as the coupling moves it in r²SCAN.", "Excitons absorb light below this gap: by some tens of meV in a covalent semiconductor, by up to several tenths of an eV in an oxide, and by 1 to 4 eV where molecular ions or separate groups, such as NO₂⁻ or VO₄³⁻, hold them.", "Coordinates of k are in the reciprocal axes of the conventional cell."], "structure": {"cell": {"a": 5.467, "b": 5.456, "c": 8.774, "beta": 127.51}, "sites": [["Ag", "2a", 0, 0.1995, 0], ["Ag", "2a", 0.2197, 0.2981, 0.7356], ["Zn", "2a", 0.4809, 0.1914, 0.4924], ["Si", "2a", 0.7343, 0.3115, 0.2442], ["O", "2a", 0.0648, 0.2894, 0.2816], ["O", "2a", 0.4742, 0.1536, 0.0517], ["O", "2a", 0.6248, 0.4017, 0.7112], ["O", "2a", 0.7692, 0.2069, 0.4313]], "relaxed_in": "r²SCAN", "starting_structure": "a measured one from the Crystallography Open Database"}, "values": {"band_gap_eV": 2.91, "gap_type": "indirect", "valence_top_at": "zone-boundary point k = (0.5, 0, 0)", "conduction_bottom_at": "Γ", "least_direct_gap_eV": 3.03, "least_direct_gap_at": "Γ", "numerical_error_eV": 0.29, "quasiparticle_weight_at_valence_top": 0.76, "quasiparticle_weight_at_conduction_bottom": 0.82, "gap_between_the_same_states_in_r²SCAN_eV": 1.05, "gap_between_the_same_states_with_bare_exchange_eV": 10.2, "band_gap_with_spin_orbit_eV": 2.87, "least_direct_gap_with_spin_orbit_eV": 2.98}, "ground_state": {"method": "r²SCAN", "program": "dft", "energy_above_hull_meV_per_atom": 15, "band_gap_eV": 1.05, "magnetic_order": "none"}, "notes_on_the_results": {"notes": ["On 64 k-points, with the screening and the empty bands cut off at 100 eV, G₀W₀'s gap is an unconverged 2.22 eV between the two states that form the edges with the basis correction, but before the bands mix. Extrapolating the mesh, from 32 and 64 points, changes that by +0.01 eV. The DFT code's own correction for the incomplete basis, taken from two further runs on that finer mesh, one without it and one with it and with the program's own choice of bands and screening cutoff, changes it by +0.71 eV. The self-energy's off-diagonal terms, which let the bands mix, are from one more run on that mesh, and change the gap by −0.04 eV. The numerical error is about ±0.29 eV, mostly from the basis. The basis's share of that error isn't measured for this crystal, but is taken as 40% of the correction, and at least 0.25 eV. That of the mixing isn't estimated, and is left out.", "G₀W₀ more than doubles r²SCAN's gap, so it depends more than usual on that start. In our tests on 14 such crystals (with an extrapolated basis), a start from HSE06 gave 0.1 to 1.3 eV more, with a median of 0.45.", "Where r²SCAN mixes Zn's filled 3d levels into the valence top, the off-diagonal terms can undo part of that and raise the top, though no second code has checked by how much.", "The weights Z, the gaps between the same states and any remark on the bands' order are for the states before they mix.", "The compact d levels of Ag and Zn converge very slowly with the basis in GW, so where they form a band edge, the gap rests on the DFT code's correction for that basis, and may be off by a few tenths of an eV. Its accuracy isn't established for Zn, where the error may be larger.", "The quasiparticle equation is linearised, but for the off-diagonal terms' effect, which is the difference between its roots with and without them. The weights Z are from the runs without the basis correction.", "The DFT code gives the quasiparticle levels and their correction for the basis, and our own scripts extrapolate them in k-points and interpolate them onto a denser mesh of k-points."]}, "run_times": {"this_property": ["G₀W₀@r²SCAN quasiparticle energies with their ground state (16 atoms, 32 k-points, 549 bands, 100 eV screening cutoff): 45 s on 16 vCPUs (AMD EPYC).", "G₀W₀@r²SCAN quasiparticle energies with their ground state (16 atoms, 64 k-points, 549 bands, 100 eV screening cutoff): 2.0 min on 60 vCPUs (Intel Xeon).", "r²SCAN single point with band energies, 2 runs (16 atoms, 54 k-points): 11 s (bands at 1 k-point) and 17 s (bands at 20 k-points) on 4 vCPUs (AMD EPYC).", "G₀W₀@r²SCAN quasiparticle energies without the basis correction, with their ground state (16 atoms, 64 k-points, 549 bands, 100 eV screening cutoff): 6.5 min on 4 vCPUs (Intel Xeon).", "G₀W₀@r²SCAN quasiparticle energies with the basis correction, with their ground state (16 atoms, 64 k-points, 364 bands, 100 eV screening cutoff): 6.2 min on 4 vCPUs (Intel Xeon).", "G₀W₀@r²SCAN quasiparticle energies with the basis correction and off-diagonal terms, with their ground state (16 atoms, 64 k-points, 364 bands, 100 eV screening cutoff): 7.9 min on 4 vCPUs (Intel Xeon).", "r²SCAN+SOC single point with band energies (16 atoms, 54 k-points, with a search for the band edges over many further k-points): 26 s on 16 vCPUs (AMD EPYC).", "Together these used 3.7 vCPU-hours."]}}